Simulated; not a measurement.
{"material": "amorphous Ti₇₂Ta₁₄Te₁₄ oxide", "family": "optical oxide films and glasses", "design": {"base": "Ti", "second": "Ta", "second_percent": 14, "third": "Te", "third_percent": 14, "fourth": null, "fourth_percent": 0}, "nominal_atomic_percent": {"O": 67.43, "Ta": 4.56, "Te": 4.56, "Ti": 23.45}, "method": "One cell of this glass, which learned potentials quenched from the melt and DFT then relaxed. One cell's values scatter about the glass's. Springs kept the hot anions from pairing. So fast a quench leaves more disorder than a real glass has, and the composition may really crystallise or unmix. VASP then calculated the cells in r²SCAN+rVV10 at one k-point, without spin. A cell counts as relaxed if no force is over 0.15 eV/Å. A learned potential proposes how the ions follow a strain or a field, and directions in which it slides are pinned. That can leave one cell's modulus a fifth too high. The moduli are Voigt's averages, an upper bound. Neighbours are counted within 1.32 times the cation's usual distance to its three nearest anions, and their means are over the cations. The mean bond length averages each kind of bond's median. The formation energy is from the elements' crystals and molecules, whose runs had their own cutoff and k-meshes, with no correction. The electrons' responses are plain r²SCAN's. The spectrum is of independent electrons on a finer mesh, with the empty bands raised by HSE06's shift. Tauc's line is fitted where α is 30,000 to 200,000 per cm, and no gap is given where it ends well below the cells' lowest transitions. The index is at 633 nm, from ε∞ in a finite field, with that spectrum's dispersion.", "check_against_measurements": {"summary": "Against measurements on dense films and bulk glasses of oxides and oxynitrides, this method's mean error, and its root-mean-square error in a change, were: density 1% low and 5% (45 cases); Young's modulus 18% low and 21% (29 cases); index 1% high and 3% (34 cases); dielectric constant κ 3% low and 37% (76 cases); Tauc gap 13% low and 23% (31 cases, and 1 with no value). Over amorphous materials of all sorts, they were 1% high and 2% for 50 bond lengths, and 1% high and 13% for 53 coordination numbers. No formation energy or thermal conductivity was compared.", "properties": {"density": {"bar": "met", "least_change_taken_as_resolved": "12%"}, "Young's modulus": {"bar": "missed, with an error in a change of 21% (23% among films), against a bar of 11% and 64% for predicting no change", "least_change_taken_as_resolved": "26%"}, "refractive index": {"bar": "missed, with an error in a change of 4.1% among films, against a bar of 3.5% and 19% for predicting no change", "least_change_taken_as_resolved": "7%"}, "dielectric constant κ": {"bar": "missed, with an error in a change of 37% (45% among films), against a bar of 15% and 90% for predicting no change", "least_change_taken_as_resolved": "57%"}, "Tauc gap": {"bar": "missed, with an error in a change of 23%, against a bar of 9% and 39% for predicting no change", "least_change_taken_as_resolved": "26%"}, "mean bond length": {"bar": "missed, with an error in a change of 2.7% among films, against a bar of 2% and 22% for predicting no change", "least_change_taken_as_resolved": "4%"}, "mean coordination number": {"bar": "missed, with an error in a change of 13% (15% among films), against a bar of 10% and 69% for predicting no change", "least_change_taken_as_resolved": "17%"}}}, "atoms_in_the_cell": {"O": 66, "Ta": 4, "Te": 5, "Ti": 23}, "density_g_per_cm3": 4.892, "mean_coordination": 5.344, "mean_bond_length_angstrom": 1.953, "formation_energy_ev_per_atom": -2.916, "failures": ["It gave no elastic constants. They came out unstable, which this method's noise can cause."], "structure_from_the_learned_potential": {"cubic_cell_side_angstrom": 10.535, "positions_angstrom": {"O": [[3.198, 8.147, 2.701], [8.869, 0.671, 8.236], [7.827, 10.384, 5.889], [5.345, 4.977, 1.124], [8.15, 6.92, 9.177], [3.456, 1.19, 7.53], [4.28, 2.993, 3.045], [9.812, 8.236, 4.88], [0.556, 6.553, 3.498], [4.379, 3.479, 7.66], [6.091, 7.761, 0.4], [5.117, 5.921, 5.993], [7.771, 3.214, 2.464], [2.912, 7.814, 5.758], [3.514, 7.096, 0.128], [3.411, 2.407, 5.438], [5.692, 7.383, 2.835], [6.461, 5.041, 3.835], [2.138, 4.364, 0.67], [0.792, 1.987, 5.881], [1.628, 3.899, 3.67], [8.775, 0.768, 1.855], [5.805, 2.064, 1.118], [3.185, 2.053, 10.229], [2.916, 9.874, 9.887], [10.089, 9.124, 2.567], [5.297, 8.447, 5.15], [8.339, 7.124, 2.474], [6.278, 3.976, 9.298], [5.505, 0.183, 6.601], [1.872, 3.788, 8.588], [6.075, 10.235, 1.839], [1.782, 9.306, 7.558], [10.386, 9.928, 6.346], [4.418, 10.518, 4.075], [1.451, 9.415, 1.172], [10.15, 4.266, 6.832], [0.484, 1.297, 0.951], [1.083, 1.415, 8.391], [6.778, 2.107, 7.513], [8.188, 9.373, 0.591], [8.655, 2.645, 5.701], [10.346, 4.312, 1.668], [0.512, 6.802, 6.543], [1.662, 9.276, 4.312], [3.29, 5.599, 2.704], [10.096, 2.396, 3.544], [9.089, 4.714, 4.343], [3.277, 0.757, 2.017], [7.527, 9.355, 3.714], [4.509, 8.581, 8.135], [8.124, 2.358, 0.096], [10.021, 4.975, 9.135], [5.885, 3.482, 5.642], [7.763, 6.918, 5.197], [10.489, 9.489, 9.765], [5.521, 6.298, 8.366], [6.387, 1.5, 4.1], [7.61, 4.741, 7.128], [6.401, 0.294, 9.547], [1.024, 6.963, 9.179], [1.213, 6.938, 1.237], [1.806, 4.287, 6.136], [2.883, 6.065, 7.778], [8.068, 5.115, 0.573], [7.124, 8.878, 7.941]], "Ta": [[7.426, 3.513, 4.294], [0.955, 5.461, 7.798], [6.778, 3.75, 0.505], [0.051, 10.485, 8.182]], "Te": [[3.344, 3.872, 9.854], [3.455, 4.11, 4.359], [9.197, 10.045, 4.561], [9.401, 6.231, 10.407], [8.587, 3.181, 7.582]], "Ti": [[7.043, 8.526, 1.843], [9.166, 6.588, 3.948], [7.087, 0.151, 7.847], [4.513, 6.501, 1.626], [9.99, 10.103, 1.04], [6.182, 10.202, 4.867], [1.345, 5.16, 2.123], [3.387, 10.003, 8.164], [4.097, 7.089, 7.061], [7.159, 0.691, 0.609], [1.204, 8.21, 2.709], [0.149, 3.487, 5.068], [1.036, 8.423, 5.931], [1.992, 7.962, 10.365], [3.58, 8.886, 4.252], [4.959, 1.335, 2.672], [9.594, 2.534, 1.877], [5.817, 4.677, 7.469], [2.134, 2.528, 6.985], [5.056, 2.071, 6.561], [6.163, 6.731, 4.603], [6.494, 7.685, 9.123], [2.263, 0.697, 0.632]]}}, "structure_relaxed_by_dft": {"cubic_cell_side_angstrom": 10.61, "positions_angstrom": {"O": [[3.136, 8.156, 2.654], [8.941, 0.913, 8.031], [7.841, 10.356, 5.876], [5.476, 4.916, 1.3], [8.333, 6.892, 9.27], [3.602, 1.359, 7.691], [4.161, 2.837, 3.064], [9.887, 8.296, 4.832], [0.527, 6.571, 3.492], [4.538, 3.78, 7.639], [6.155, 7.681, 0.48], [5.218, 6.022, 6.095], [7.899, 3.212, 2.466], [2.832, 7.867, 5.703], [3.649, 6.916, 0.132], [3.406, 2.473, 5.576], [5.687, 7.405, 2.907], [6.614, 5.107, 3.931], [2.129, 4.278, 0.744], [0.757, 2.063, 6.072], [1.65, 3.929, 3.819], [8.773, 0.793, 1.723], [5.83, 2.07, 1.132], [3.086, 1.92, 10.374], [2.93, 9.779, 9.986], [10.082, 9.155, 2.504], [5.248, 8.472, 5.203], [8.364, 7.127, 2.519], [6.368, 4.277, 9.478], [5.648, 0.369, 6.541], [2.01, 3.852, 8.687], [6.026, 10.219, 1.749], [1.681, 9.488, 7.506], [10.373, 10.023, 6.282], [4.373, 10.547, 4.124], [1.319, 9.319, 1.047], [10.189, 4.412, 6.925], [0.496, 1.196, 1.115], [1.222, 1.379, 8.49], [6.798, 2.245, 7.675], [8.148, 9.366, 0.553], [8.703, 2.735, 5.812], [10.485, 4.229, 1.782], [0.502, 6.924, 6.66], [1.612, 9.326, 4.243], [3.313, 5.549, 2.735], [10.152, 2.363, 3.705], [9.226, 4.763, 4.41], [3.308, 0.492, 1.992], [7.512, 9.333, 3.727], [4.345, 8.965, 7.838], [8.027, 2.33, 10.548], [10.288, 5.057, 9.285], [5.98, 3.147, 5.354], [7.845, 7.002, 5.276], [10.339, 9.779, 9.707], [5.593, 6.765, 8.457], [6.446, 1.229, 3.843], [7.504, 4.79, 7.047], [6.464, 0.313, 9.526], [1.173, 7.088, 9.249], [1.296, 6.862, 1.268], [1.795, 4.353, 6.267], [2.952, 6.227, 7.731], [8.282, 5.059, 0.599], [7.287, 9.046, 8.086]], "Ta": [[7.585, 3.577, 4.305], [1.049, 5.558, 7.846], [6.917, 3.737, 0.604], [0.018, 0.065, 8.11]], "Te": [[3.34, 3.732, 10.087], [3.537, 4.05, 4.359], [9.188, 10.078, 4.541], [9.566, 6.236, 10.551], [8.557, 3.321, 7.659]], "Ti": [[7.031, 8.564, 1.882], [9.199, 6.637, 3.991], [7.169, 0.236, 7.781], [4.609, 6.446, 1.676], [9.961, 10.137, 0.971], [6.15, 10.255, 4.863], [1.386, 5.16, 2.237], [3.221, 10.233, 8.256], [4.139, 7.304, 6.975], [7.127, 0.669, 0.535], [1.127, 8.226, 2.681], [0.168, 3.573, 5.24], [0.987, 8.519, 5.929], [2.172, 7.885, 10.493], [3.518, 8.918, 4.209], [4.988, 1.215, 2.643], [9.796, 2.467, 2.025], [5.868, 5.01, 7.852], [2.183, 2.594, 7.1], [5.154, 2.249, 6.69], [6.227, 6.804, 4.697], [6.802, 7.85, 9.33], [2.234, 0.502, 0.677]]}}, "run_times": ["melt and quench on the learned potential PET-MAD-S 1.6 (with VASP's single points, to correct its pressure), 6 runs (98 to 101 atoms): 5,532 to 7,278 s each on 4 vCPUs (AMD EPYC).", "r²SCAN+rVV10 relaxation in VASP, 6 runs (98 to 101 atoms): 608 to 3,008 s each on 16 vCPUs (AMD EPYC).", "r²SCAN response to a field in VASP, 4 runs (98 to 101 atoms): 1,251 to 1,910 s each on 16 vCPUs (AMD EPYC, Intel Xeon).", "r²SCAN+rVV10 force constants in VASP, 4 runs (98 to 101 atoms): 485 to 988 s each on 16 vCPUs (AMD EPYC, Intel Xeon).", "r²SCAN+rVV10 elastic constants in VASP, 4 runs (98 to 101 atoms): 881 to 1,637 s each on 16 vCPUs (AMD EPYC, Intel Xeon).", "HSE06 levels in VASP, 4 runs (98 to 101 atoms): 207 to 288 s each on 16 vCPUs (AMD EPYC, Intel Xeon).", "r²SCAN optical spectrum in VASP, 4 runs (98 to 101 atoms): 610 to 878 s each on 16 vCPUs (AMD EPYC).", "r²SCAN+rVV10 elastic constants in VASP, with no result, 2 runs: 898 to 1,762 s each on 16 vCPUs (AMD EPYC)."]}